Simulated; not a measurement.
{"formula": "Dy4RhCd", "space_group": "F-43m", "property": "optical response and colour of a metal", "method": {"name": "r²SCAN", "program": "our DFT code", "known_error": "In our tests on 21 metals, its reflectance near 633 nm missed the measured one by 4 percentage points in the median, but by 19 to 28 in copper, TiN and AuAl₂, and in an earlier test by 38 in VN."}, "notes": ["The spectrum is that of independent particles, without local fields or spin–orbit coupling. The free electrons' damping isn't calculated, but taken as 0.1 eV. The transitions between bands are smeared by 0.1 eV, and their lifetimes, which would smooth peaks and dips, are left out.", "A reflectance is a flat surface's at normal incidence, and the colour is that of its mirror reflection in daylight. They and ε are means over polarisations. The film is free-standing and has that mean ε, and the sunlight is AM1.5G. The sphere is far smaller than the wavelength, and a value for a range is a mean over photon energy. The dip is the lowest clear local minimum from 390 to 750 nm, and its place is only rough.", "The 4f electrons of Dy are held in the core, so every transition from or to them is missing.", "The lowest plasmon is taken as the first energy at which ε₁ rises through zero with an ε₂ under 2, or under 5 if that zero is sharp. The strongest peak of energy loss can lie far higher. Over 8 eV ε₁ often grazes zero, so the plasmon can be many eV wide, and another zero could have counted. Its energy hasn't been tested against measurement.", "The remaining notes are on the crystal's structure and ground state.", "Dy is calculated as trivalent, with its 4f electrons held in the core, so their moment and levels are left out. Its PAW file is pslibrary's, regenerated with an added f projector that was set by agreement with VASP."], "values": {"unscreened_plasma_energy_of_free_electrons_eV": 1.61, "lowest_plasmon_eV": 12.27, "interband_onset_eV": null, "reflectance_percent": {"450 nm": 58, "550 nm": 54, "633 nm": 51, "650 nm": 51}, "permittivity_at_633_nm": {"ε1": 2.4, "ε2": 19}, "dip_in_reflectance": {"wavelength_nm": 700, "reflectance_percent": 50}, "interband_ε2": {"0.5 eV": 72, "0.75 eV": 46, "1 eV": 38, "1.25 eV": 36, "1.5 eV": 21, "2 eV": 19, "3 eV": 13, "5 eV": 5.7}, "colour_CIELAB": {"L*": 78, "a*": -3, "b*": -4, "C*": 5}, "sunlight_absorbed_by_an_opaque_piece_percent": 42, "daylight_through_a_10_nm_film_percent": 21, "absorption_of_a_small_sphere_in_water_um2_per_um3": {"400 to 700 nm": 15, "700 to 1350 nm": 5.8}, "mean_interband_ε2_from_800_to_2500_nm": 40}, "structure": {"cell": {"a": 13.514}, "sites": [["Dy", "16e", 0.0992, 0.0992, 0.0992], ["Dy", "24f", 0.3133, 0, 0], ["Dy", "24g", 0.5604, 0.25, 0.25], ["Rh", "16e", 0.8922, 0.8922, 0.8922], ["Cd", "16e", 0.3304, 0.3304, 0.3304]], "relaxed_in": "r²SCAN", "starting_structure": "a calculated one from the Materials Project"}, "ground_state": {"method": "r²SCAN", "program": "our DFT code", "energy_above_hull_meV_per_atom": 0, "magnetic_order_without_4f_moments": "none"}, "notes_on_the_results": {"notes": ["The mean ε₁ first rises through zero at 0.82 eV, but with an ε₂ of 40 that is too damped to count as a plasmon. The lowest zero that is sharp, or has little loss, is the plasmon at 12.27 eV.", "Up to 8 eV, the mean ε₂ of the transitions between bands has local peaks of 23 at 2.3 eV and 6.6 at 5.8 eV. It is already over 1 at 0.3 eV, the lowest energy that is looked at, so no onset is given. A clear window, in which it stays under 1 just above the plasmon, is looked for only where the plasmon lies under 5 eV.", "The absorption of a small sphere of it in water has no strong, clear peak between 0.5 and 5 eV, but rises to 90 μm² per μm³ by 5 eV. The sphere's plasmon needs ε₁ near −3.5 and a small ε₂."]}, "run_times": {"this_property": ["Our DFT code, r²SCAN single point with independent-particle optics (24 atoms, 5×5×5 k-mesh, 433 bands, k·p interpolation between the k-points): 4.7 min on 4 vCPUs (AMD EPYC)."]}}